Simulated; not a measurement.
{"formula": "CdPtSn2O6", "space_group": "Cmmm", "property": "band gap", "method": {"name": "HSE06, without phonons or spin–orbit coupling, but for the values that name the coupling", "program": "dft", "known_error": "We have no test on such crystals, and in our tests on nine compounds of Pd, Pt or Ir without moments, none an oxide, fluoride or chloride, HSE06 missed the measured gap by 0.3 eV on average, either way."}, "notes": ["The change that spin–orbit coupling makes to the gap is from HSE06 made self-consistent with it.", "Coordinates of k are in the reciprocal axes of the conventional cell."], "caution": "The crystal's structure or ground state is in some doubt; see the notes after the results.", "structure": {"cell": {"a": 7.49, "b": 10.353, "c": 3.247}, "sites": [["Cd", "2a", 0, 0, 0], ["Pt", "2b", 0.5, 0, 0], ["Sn", "4f", 0.25, 0.25, 0.5], ["O", "4j", 0, 0.1639, 0.5], ["O", "8p", 0.1992, 0.3709, 0]], "relaxed_in": "r²SCAN", "starting_structure": "a calculated one, made by putting other elements into a structure from the Materials Project or the Crystallography Open Database and relaxing it with the learned potential PET-OMat"}, "values": {"band_gap_eV": 0.18, "gap_type": "indirect", "valence_top_at": "zone-boundary point k = (0, 1, 0.5)", "conduction_bottom_at": "Γ", "least_direct_gap_eV": 1.47, "least_direct_gap_at": "Γ", "band_gap_with_spin_orbit_eV": 0.11, "least_direct_gap_with_spin_orbit_eV": 1.17}, "ground_state": {"method": "r²SCAN", "program": "dft", "energy_above_hull_meV_per_atom": 34, "band_gap_eV": 0.0, "band_gap_with_spin_orbit_eV": 0.0, "magnetic_order": "none"}, "notes_on_the_results": {"notes": ["The remaining notes are on the crystal's structure and ground state.", "The ground state's bands, in r²SCAN, touch or overlap only slightly, and that functional can close a real gap."]}, "run_times": {"this_property": ["HSE06 single point with band energies (10 atoms, 150 k-points, bands at 2 k-points): 23 s on 16 vCPUs (Intel Xeon).", "HSE06 single point (10 atoms, 150 k-points): 11 s on 16 vCPUs (AMD EPYC).", "HSE06+SOC single point (10 atoms, 150 k-points): 5.3 min on 16 vCPUs (Intel Xeon).", "Together these used 93 vCPU-minutes."]}}